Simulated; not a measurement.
{"formula": "K2PaI2Br4", "space_group": "C2/m", "property": "Bader charges", "method": {"name": "r²SCAN+rVV10, with Bader's analysis of the density", "program": "our DFT code", "known_error": "In our tests on over 100 crystals, our DFT code's and VASP's mean charges of an element differed by 0.01 e in the median, and by about 0.3 e at most, in perchlorates, where our DFT code's match a calculation with all the electrons."}, "notes": ["A Bader charge is not an oxidation state: in a salt it's usually smaller, and in an alloy it also counts how the atoms share the space.", "Our own script averages the atoms' charges, and gives any maximum of the density on a bond between two like atoms of a non-metal or metalloid to those atoms.", "The values leave out spin–orbit coupling.", "The remaining notes are on the crystal's structure and ground state.", "Few compounds of Pa have been made, so a missing competing phase is likelier than usual.", "A partly filled 5f shell has several states in r²SCAN, and a calculation can end in one that is up to 0.1 eV per atom above the lowest, with another gap and another ranking of the magnetic orders.", "r²SCAN puts the filled 5f levels of protactinium too high and the empty ones too low, so the real gap may be much wider than r²SCAN's, as it was by 1.5 to 2 eV in our tests of three dioxides.", "With spin–orbit coupling a gap in r²SCAN+rVV10 is usually too narrow, so it needn't be nearer the real one than the gap without.", "r²SCAN+rVV10 can choose the wrong magnetic order, or give one to a crystal that really has none."], "caution": "The crystal's structure or ground state is in some doubt; see the notes after the results.", "values": {"mean_charges_e": {"K": 0.87, "Pa": 2.24, "I": -0.63, "Br": -0.68}, "mean_basin_volumes_Å3": {"K": 23.8, "Pa": 21.1, "I": 52.5, "Br": 41.6}}, "structure": {"cell": {"a": 13.881, "b": 7.673, "c": 7.833, "beta": 124.64}, "sites": [["K", "4i", 0.245, 0, 0.7919], ["Pa", "2a", 0, 0, 0], ["I", "4i", 0.2572, 0, 0.3574], ["Br", "8j", 0.0503, 0.253, 0.8047]], "relaxed_in": "r²SCAN+rVV10", "starting_structure": "a calculated one from the Alexandria database"}, "ground_state": {"method": "r²SCAN+rVV10", "program": "our DFT code", "energy_above_hull_meV_per_atom": 18, "magnetic_order": "ferromagnetic", "kind_of_order_is_decided_in_this_method": false}, "notes_on_the_results": {"notes": ["The remaining notes are on the crystal's structure and ground state.", "The ground state's moments on protactinium are the spins alone, without the orbital moments that spin–orbit coupling brings. The real moments on protactinium, and their order, may be quite different, or they may vanish.", "The magnetic order is undecided, since the lowest states are too close to rank with confidence. The spins lie 7.7 Å or more apart and hardly couple, so they would be paramagnetic at all but the lowest temperatures.", "The gap depends on the order: in r²SCAN+rVV10 and on the same k-points, another state, with opposed spins and no net moment, has a gap that is 0.06 eV wider."]}, "run_times": {"this_property": ["Our DFT code, r²SCAN+rVV10 single point with Bader charges (9 atoms, 120 k-points, spin-polarised): 45 s on 16 vCPUs (Intel Xeon)."]}}